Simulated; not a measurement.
{"formula": "Rh2CuSn", "space_group": "Fm-3m", "property": "relaxed structure and ground state", "method": {"name": "BEEF-vdW", "program": "VASP 6.6.1", "in_general": "The crystal is relaxed with density functional theory in VASP, a plane-wave PAW code, using BEEF-vdW, a nonlocal van der Waals functional that was trained on molecules, solids and surfaces, with spin. DFT starts from a learned potential's guess (PET-MAD or PET-OMat) where that lies near the starting structure, and from the starting structure too where the guess goes far. A few collinear magnetic orders are tried wherever a moment survives, and the relaxation keeps the starting symmetry unless such an order lowers it. All this is at 0 K, for perfectly ordered crystals, without zero-point energy, spin–orbit coupling or a Hubbard U. VASP gives the energies, forces and stresses, and our own optimiser moves the atoms and the cell, with the stress corrected for the finite cutoff."}, "structure": {"cell": {"a": 6.251}, "sites": [["Rh", "8c", 0.25, 0.25, 0.25], ["Cu", "4a", 0, 0, 0], ["Sn", "4b", 0.5, 0.5, 0.5]], "relaxed_in": "BEEF-vdW", "starting_structure": "a measured one from the Crystallography Open Database", "before_relaxation": {"space_group": "Fm-3m", "cell": {"a": 6.146}, "sites": [["Rh", "8c", 0.25, 0.25, 0.25], ["Cu", "4a", 0, 0, 0], ["Sn", "4b", 0.5, 0.5, 0.5]]}}, "values": {"volume_Å3_per_atom": 15.26, "density_g_per_cm3": 10.55, "formation_energy_eV_per_atom": -0.353, "band_gap_eV": 0.0, "magnetic_order": "none"}, "measured": ["Measured at an unlisted temperature: a = 6.146 Å (Suits, Solid State Communications 18, 423, 1976; COD 1525353). The relaxed volume is 5.2% larger."], "notes_on_the_results": {"notes": ["Relaxed Rh₂CuSn: space group Fm-3m, 4 atoms in the primitive cell, 15.26 Å³ per atom, 10.55 g/cm³", "Neighbours: Rh has 4 Cu at 2.71 Å, 4 Sn at 2.71 Å and 6 Rh at 3.13 Å. Cu has 8 Rh at 2.71 Å and 6 Sn at 3.13 Å. Sn has 8 Rh at 2.71 Å and 6 Cu at 3.13 Å.", "Formation energy: −0.353 eV per atom, from fcc Rh (space group Fm-3m), fcc Cu (space group Fm-3m) and grey Sn (space group Fd-3m).", "Magnetism: no moments. No lower state came from starting with parallel spins.", "Band gap (BEEF-vdW): none, so it is a metal. The density of states at the Fermi level, averaged over about 0.1 eV, is 0.43 per eV per atom."]}, "run_times": {"this_calculation": ["VASP, BEEF-vdW single point, 3 runs (4 atoms, light settings): from 14 s (7×7×7 k-mesh) to 39 s (4×4×4 k-mesh, spin-polarised) on 16 vCPUs, summing to 75 s.", "The learned potential PET-OMat, finite-difference Hessian to precondition DFT's relaxation, 2 runs (4 atoms): 7 to 8 s each on 4 vCPUs (Intel Xeon).", "VASP, BEEF-vdW relaxation, 2 runs (4 atoms, 3 steps): 77 s (7×7×7 k-mesh) and 97 s (12×12×12 k-mesh) on 16 vCPUs.", "VASP, BEEF-vdW single point with band energies (4 atoms, 9×9×9 k-mesh, bands at 72 k-points): 48 s on 16 vCPUs (AMD EPYC).", "Together these used 80 vCPU-minutes."]}}